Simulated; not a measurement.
{"material": "amorphous Ta₀.₆Nb₀.₄O₂.₅ on 4H-SiC", "family": "amorphous insulators on GaN and silicon carbide", "design": {"channel": "4H-SiC", "host": "Ta", "guest": "Nb", "share": 0.4, "nitrogen": 0}, "what": "one periodic stack of amorphous Ta₀.₆Nb₀.₄O₂.₅ and 4H-SiC(0001), with two interfaces", "formula": "Nb10Ta16C120H24O77Si120", "method": "Quenched from the melt with the learned potential PET-MAD, and partly relaxed in r²SCAN with the channel's inner planes held. The barriers use this stack's line-up, HSE06 edges for the channel, and dielectric-dependent PBE0 edges for the vibrating glass. The channel is two mirrored halves, whose backs are capped with hydrogen and face each other across a gap.", "check_against_measurements": {"summary": "Barriers for holes were compared with 18 photoemission values from three groups, mostly of simple oxides on GaN. A change of insulator within one group's values was 0.63 eV off, against 1.03 eV for predicting no change, but among the metal oxides alone it was hardly better than predicting no change. Barriers for electrons failed the same check (1.6 eV off, no better than no change), and oxynitrides, the interface's own dipole and the other properties are unchecked.", "properties": {"barrier for holes": {"bar": "missed, with an error in a change of 0.63 eV, where 0.5 was allowed and predicting no change gives 1.03", "least_change_taken_as_resolved": "0.65 eV"}}, "failed": {"barrier for electrons": "an error in a change of 1.63 eV, against a bar of 0.50 and 1.60 for predicting no change"}}, "known_limit": "Against 12 measured cases on GaN and SiC, ten of this method's conduction edges were within about 0.8 eV, as often high as low. MgO's was about 3 eV too low, and that of an oxide of Al and Ti 1.5 eV too high. So a change in the barrier for electrons between insulators was no better than predicting none.", "caveats": ["By our own rule, a cell is partly crystallised if its cations' strongest Bragg peak is over half a perfect crystal's. Glassy ones have 0.15 to 0.4 of it, and some lie between.", "The hybrid's gaps of these glasses can miss those of real films by about 2 eV either way. Silica's is 9.9 eV against a measured 8.9 (Afanas'ev and Stesmans, 2000), and MgO's barriers on GaN are 2.3 eV for holes and 0.1 for electrons, against a measured 1.2 and 2.8 (Supardan and colleagues, 2019)."], "quench_ps": 13.8, "partly_crystallised": false, "strongest_bragg_peak_of_the_cations": 0.49, "barriers_ev": {"electrons": 0.255, "holes": 2.036}, "r2scan_gap_at_one_k_point_ev": 2.422, "largest_force_left_ev_angstrom": 0.166, "structure_from_learned_potential": {"lattice_angstrom": [[9.228, 5.328, 0.0], [-9.228, 5.328, 0.0], [0.0, 0.0, 45.338]], "sites_fractional": [["Si", 0.9941, 0.4994, 0.6054], ["Si", 0.1639, 0.837, 0.6054], ["Si", 0.9993, 0.0007, 0.6042], ["Si", 0.1719, 0.3396, 0.6062], ["Si", 0.3312, 0.6721, 0.6057], ["Si", 0.3325, 0.1674, 0.6028], ["Si", 0.4979, 0.5008, 0.6039], ["Si", 0.6593, 0.8294, 0.6036], ["Si", 0.4968, 0.0027, 0.6047], ["Si", 0.665, 0.3335, 0.6032], ["Si", 0.8247, 0.6668, 0.6056], ["Si", 0.8318, 0.1653, 0.6036], ["C", 0.1617, 0.6673, 0.5921], ["C", 0.3306, 1.0, 0.5899], ["C", 0.1659, 0.1702, 0.5909], ["C", 0.3329, 0.5051, 0.5911], ["C", 0.4964, 0.8365, 0.5906], ["C", 0.499, 0.3342, 0.59], ["C", 0.6627, 0.6658, 0.5894], ["C", 0.8307, 0.9984, 0.5912], ["C", 0.6656, 0.1666, 0.5903], ["C", 0.8306, 0.502, 0.5911], ["C", 0.9958, 0.832, 0.5913], ["C", 0.0008, 0.3346, 0.5919], ["Si", 0.1656, 0.6667, 0.5496], ["Si", 0.3327, 0.9996, 0.5487], ["Si", 0.1665, 0.1676, 0.5491], ["Si", 0.3332, 0.5012, 0.5493], ["Si", 0.499, 0.8337, 0.5491], ["Si", 0.5, 0.3336, 0.5486], ["Si", 0.666, 0.6663, 0.5486], ["Si", 0.8329, 0.9995, 0.5491], ["Si", 0.6662, 0.1662, 0.5487], ["Si", 0.8331, 0.5008, 0.5492], ["Si", 0.9991, 0.8327, 0.5493], ["Si", 0.0008, 0.3339, 0.5495], ["C", 0.1667, 0.5, 0.5351], ["C", 0.3333, 0.8333, 0.5351], ["C", 0.1667, 1.0, 0.5351], ["C", 0.3333, 0.3333, 0.5351], ["C", 0.5, 0.6667, 0.5351], ["C", 0.5, 0.1667, 0.5351], ["C", 0.6667, 0.5, 0.5351], ["C", 0.8333, 0.8333, 0.5351], ["C", 0.6667, 1.0, 0.5351], ["C", 0.8333, 0.3333, 0.5351], ["C", 0.0, 0.6667, 0.5351], ["C", 0.0, 0.1667, 0.5351], ["Si", 0.1667, 0.5, 0.4934], ["Si", 0.3333, 0.8333, 0.4934], ["Si", 0.1667, 1.0, 0.4934], ["Si", 0.3333, 0.3333, 0.4934], ["Si", 0.5, 0.6667, 0.4934], ["Si", 0.5, 0.1667, 0.4934], ["Si", 0.6667, 0.5, 0.4934], ["Si", 0.8333, 0.8333, 0.4934], ["Si", 0.6667, 1.0, 0.4934], ["Si", 0.8333, 0.3333, 0.4934], ["Si", 0.0, 0.6667, 0.4934], ["Si", 0.0, 0.1667, 0.4934], ["C", 0.1667, 0.6667, 0.4795], ["C", 0.3333, 0.0, 0.4795], ["C", 0.1667, 0.1667, 0.4795], ["C", 0.3333, 0.5, 0.4795], ["C", 0.5, 0.8333, 0.4795], ["C", 0.5, 0.3333, 0.4795], ["C", 0.6667, 0.6667, 0.4795], ["C", 0.8333, 0.0, 0.4795], ["C", 0.6667, 0.1667, 0.4795], ["C", 0.8333, 0.5, 0.4795], ["C", 0.0, 0.8333, 0.4795], ["C", 0.0, 0.3333, 0.4795], ["Si", 0.1667, 0.6667, 0.4378], ["Si", 0.3333, 0.0, 0.4378], ["Si", 0.1667, 0.1667, 0.4378], ["Si", 0.3333, 0.5, 0.4378], ["Si", 0.5, 0.8333, 0.4378], ["Si", 0.5, 0.3333, 0.4378], ["Si", 0.6667, 0.6667, 0.4378], ["Si", 0.8333, 0.0, 0.4378], ["Si", 0.6667, 0.1667, 0.4378], ["Si", 0.8333, 0.5, 0.4378], ["Si", 0.0, 0.8333, 0.4378], ["Si", 0.0, 0.3333, 0.4378], ["C", 1.0, 0.5, 0.4241], ["C", 0.1667, 0.8333, 0.4241], ["C", 0.0, 0.0, 0.4241], ["C", 0.1667, 0.3333, 0.4241], ["C", 0.3333, 0.6667, 0.4241], ["C", 0.3333, 0.1667, 0.4241], ["C", 0.5, 0.5, 0.4241], ["C", 0.6667, 0.8333, 0.4241], ["C", 0.5, 1.0, 0.4241], ["C", 0.6667, 0.3333, 0.4241], ["C", 0.8333, 0.6667, 0.4241], ["C", 0.8333, 0.1667, 0.4241], ["Si", 1.0, 0.5, 0.3823], ["Si", 0.1667, 0.8333, 0.3823], ["Si", 0.0, 0.0, 0.3823], ["Si", 0.1667, 0.3333, 0.3823], ["Si", 0.3333, 0.6667, 0.3823], ["Si", 0.3333, 0.1667, 0.3823], ["Si", 0.5, 0.5, 0.3823], ["Si", 0.6667, 0.8333, 0.3823], ["Si", 0.5, 1.0, 0.3823], ["Si", 0.6667, 0.3333, 0.3823], ["Si", 0.8333, 0.6667, 0.3823], ["Si", 0.8333, 0.1667, 0.3823], ["C", 0.1667, 0.6667, 0.3684], ["C", 0.3333, 0.0, 0.3684], ["C", 0.1667, 0.1667, 0.3684], ["C", 0.3333, 0.5, 0.3684], ["C", 0.5, 0.8333, 0.3684], ["C", 0.5, 0.3333, 0.3684], ["C", 0.6667, 0.6667, 0.3684], ["C", 0.8333, 0.0, 0.3684], ["C", 0.6667, 0.1667, 0.3684], ["C", 0.8333, 0.5, 0.3684], ["C", 0.0, 0.8333, 0.3684], ["C", 0.0, 0.3333, 0.3684], ["H", 0.1667, 0.6667, 0.3448], ["H", 0.3333, 0.0, 0.3448], ["H", 0.1667, 0.1667, 0.3448], ["H", 0.3333, 0.5, 0.3448], ["H", 0.5, 0.8333, 0.3448], ["H", 0.5, 0.3333, 0.3448], ["H", 0.6667, 0.6667, 0.3448], ["H", 0.8333, 0.0, 0.3448], ["H", 0.6667, 0.1667, 0.3448], ["H", 0.8333, 0.5, 0.3448], ["H", 0.0, 0.8333, 0.3448], ["H", 0.0, 0.3333, 0.3448], ["Si", 0.0029, 0.5047, 0.9996], ["Si", 0.1691, 0.8393, 0.0001], ["Si", 0.0058, 0.0065, 1.0], ["Si", 0.1681, 0.3409, 0.0001], ["Si", 0.3367, 0.6705, 0.0], ["Si", 0.3349, 0.1737, 0.0004], ["Si", 0.5032, 0.5064, 0.0015], ["Si", 0.6697, 0.8397, 0.9997], ["Si", 0.5031, 0.0068, 0.9988], ["Si", 0.6655, 0.3363, 0.0007], ["Si", 0.8401, 0.671, 0.9993], ["Si", 0.8329, 0.169, 0.0005], ["C", 0.1695, 0.6712, 0.0137], ["C", 0.3362, 0.0058, 0.0133], ["C", 0.1692, 0.1737, 0.0139], ["C", 0.3353, 0.5043, 0.0146], ["C", 0.5024, 0.8388, 0.0133], ["C", 0.5006, 0.3382, 0.0146], ["C", 0.6727, 0.6735, 0.0133], ["C", 0.8365, 0.0034, 0.0135], ["C", 0.6676, 0.1702, 0.0144], ["C", 0.8353, 0.5027, 0.0134], ["C", 0.0026, 0.8382, 0.0141], ["C", 0.9997, 0.3367, 0.0136], ["Si", 0.1672, 0.6674, 0.0553], ["Si", 0.334, 0.0008, 0.0552], ["Si", 0.1672, 0.168, 0.0555], ["Si", 0.3334, 0.5005, 0.0558], ["Si", 0.5003, 0.8344, 0.0552], ["Si", 0.4997, 0.3339, 0.0558], ["Si", 0.6682, 0.6683, 0.0553], ["Si", 0.8337, 0.0002, 0.0554], ["Si", 0.6666, 0.1671, 0.0556], ["Si", 0.8338, 0.5004, 0.0553], ["Si", 0.0002, 0.8341, 0.0555], ["Si", 0.9997, 0.334, 0.0554], ["C", 0.1667, 0.5, 0.0693], ["C", 0.3333, 0.8333, 0.0693], ["C", 0.1667, 1.0, 0.0693], ["C", 0.3333, 0.3333, 0.0693], ["C", 0.5, 0.6667, 0.0693], ["C", 0.5, 0.1667, 0.0693], ["C", 0.6667, 0.5, 0.0693], ["C", 0.8333, 0.8333, 0.0693], ["C", 0.6667, 1.0, 0.0693], ["C", 0.8333, 0.3333, 0.0693], ["C", 0.0, 0.6667, 0.0693], ["C", 0.0, 0.1667, 0.0693], ["Si", 0.1667, 0.5, 0.1111], ["Si", 0.3333, 0.8333, 0.1111], ["Si", 0.1667, 1.0, 0.1111], ["Si", 0.3333, 0.3333, 0.1111], ["Si", 0.5, 0.6667, 0.1111], ["Si", 0.5, 0.1667, 0.1111], ["Si", 0.6667, 0.5, 0.1111], ["Si", 0.8333, 0.8333, 0.1111], ["Si", 0.6667, 1.0, 0.1111], ["Si", 0.8333, 0.3333, 0.1111], ["Si", 0.0, 0.6667, 0.1111], ["Si", 0.0, 0.1667, 0.1111], ["C", 0.1667, 0.6667, 0.125], ["C", 0.3333, 0.0, 0.125], ["C", 0.1667, 0.1667, 0.125], ["C", 0.3333, 0.5, 0.125], ["C", 0.5, 0.8333, 0.125], ["C", 0.5, 0.3333, 0.125], ["C", 0.6667, 0.6667, 0.125], ["C", 0.8333, 0.0, 0.125], ["C", 0.6667, 0.1667, 0.125], ["C", 0.8333, 0.5, 0.125], ["C", 0.0, 0.8333, 0.125], ["C", 0.0, 0.3333, 0.125], ["Si", 0.1667, 0.6667, 0.1666], ["Si", 0.3333, 0.0, 0.1666], ["Si", 0.1667, 0.1667, 0.1666], ["Si", 0.3333, 0.5, 0.1666], ["Si", 0.5, 0.8333, 0.1666], ["Si", 0.5, 0.3333, 0.1666], ["Si", 0.6667, 0.6667, 0.1666], ["Si", 0.8333, 0.0, 0.1666], ["Si", 0.6667, 0.1667, 0.1666], ["Si", 0.8333, 0.5, 0.1666], ["Si", 0.0, 0.8333, 0.1666], ["Si", 0.0, 0.3333, 0.1666], ["C", 1.0, 0.5, 0.1804], ["C", 0.1667, 0.8333, 0.1804], ["C", 0.0, 0.0, 0.1804], ["C", 0.1667, 0.3333, 0.1804], ["C", 0.3333, 0.6667, 0.1804], ["C", 0.3333, 0.1667, 0.1804], ["C", 0.5, 0.5, 0.1804], ["C", 0.6667, 0.8333, 0.1804], ["C", 0.5, 1.0, 0.1804], ["C", 0.6667, 0.3333, 0.1804], ["C", 0.8333, 0.6667, 0.1804], ["C", 0.8333, 0.1667, 0.1804], ["Si", 1.0, 0.5, 0.2221], ["Si", 0.1667, 0.8333, 0.2221], ["Si", 0.0, 0.0, 0.2221], ["Si", 0.1667, 0.3333, 0.2221], ["Si", 0.3333, 0.6667, 0.2221], ["Si", 0.3333, 0.1667, 0.2221], ["Si", 0.5, 0.5, 0.2221], ["Si", 0.6667, 0.8333, 0.2221], ["Si", 0.5, 1.0, 0.2221], ["Si", 0.6667, 0.3333, 0.2221], ["Si", 0.8333, 0.6667, 0.2221], ["Si", 0.8333, 0.1667, 0.2221], ["C", 0.1667, 0.6667, 0.2361], ["C", 0.3333, 0.0, 0.2361], ["C", 0.1667, 0.1667, 0.2361], ["C", 0.3333, 0.5, 0.2361], ["C", 0.5, 0.8333, 0.2361], ["C", 0.5, 0.3333, 0.2361], ["C", 0.6667, 0.6667, 0.2361], ["C", 0.8333, 0.0, 0.2361], ["C", 0.6667, 0.1667, 0.2361], ["C", 0.8333, 0.5, 0.2361], ["C", 0.0, 0.8333, 0.2361], ["C", 0.0, 0.3333, 0.2361], ["H", 0.1667, 0.6667, 0.2597], ["H", 0.3333, 0.0, 0.2597], ["H", 0.1667, 0.1667, 0.2597], ["H", 0.3333, 0.5, 0.2597], ["H", 0.5, 0.8333, 0.2597], ["H", 0.5, 0.3333, 0.2597], ["H", 0.6667, 0.6667, 0.2597], ["H", 0.8333, 0.0, 0.2597], ["H", 0.6667, 0.1667, 0.2597], ["H", 0.8333, 0.5, 0.2597], ["H", 0.0, 0.8333, 0.2597], ["H", 0.0, 0.3333, 0.2597], ["O", 0.678, 0.4941, 0.8562], ["O", 0.0268, 0.0229, 0.9643], ["Ta", 0.508, 0.2109, 0.9344], ["O", 0.6259, 0.9025, 0.8413], ["Nb", 0.0106, 0.975, 0.8255], ["O", 0.5457, 0.841, 0.9131], ["O", 0.5189, 0.009, 0.873], ["O", 0.3866, 0.3165, 0.8573], ["O", 0.497, 0.4975, 0.6399], ["O", 0.6416, 0.3276, 0.9654], ["O", 0.1192, 0.3406, 0.8468], ["O", 0.4288, 0.1567, 0.7805], ["O", 0.1591, 0.7022, 0.7817], ["O", 0.1825, 0.7175, 0.6993], ["O", 0.9171, 0.1604, 0.7445], ["Ta", 0.3299, 0.3894, 0.6755], ["Ta", 0.6539, 0.6789, 0.6675], ["O", 0.1647, 0.3618, 0.9644], ["O", 0.5208, 0.3617, 0.912], ["Ta", 0.1486, 0.0061, 0.6684], ["O", 0.7734, 0.8594, 0.7483], ["O", 0.033, 0.8947, 0.6985], ["Ta", 0.845, 0.3123, 0.6657], ["O", 0.2811, 0.5977, 0.814], ["O", 0.8966, 0.9841, 0.7969], ["O", 0.4705, 0.3273, 0.6853], ["O", 0.041, 0.8719, 0.9156], ["O", 0.3293, 0.6915, 0.6415], ["O", 0.3106, 0.9001, 0.7434], ["Ta", 0.4853, 0.8129, 0.8701], ["O", 0.901, 0.5997, 0.9006], ["O", 0.1439, 0.3619, 0.7749], ["Ta", 0.0665, 0.3474, 0.7344], ["Nb", 0.1577, 0.0603, 0.9309], ["Nb", 0.2348, 0.4148, 0.8117], ["O", 0.9696, 0.7384, 0.7443], ["O", 0.7381, 0.114, 0.8032], ["O", 0.4832, 0.6235, 0.865], ["O", 0.0198, 0.5195, 0.9633], ["O", 0.331, 0.0706, 0.9162], ["O", 0.4028, 0.9278, 0.8101], ["O", 0.4699, 0.5849, 0.6871], ["O", 0.6648, 0.3193, 0.6396], ["O", 0.3508, 0.5326, 0.9167], ["O", 0.9646, 0.3253, 0.6952], ["Ta", 0.5026, 0.187, 0.6685], ["O", 0.3378, 0.018, 0.6851], ["O", 0.5584, 0.2178, 0.8325], ["O", 0.1361, 0.8859, 0.8235], ["Ta", 0.9911, 0.2227, 0.8789], ["O", 0.4893, 0.0139, 0.6411], ["Nb", 0.0172, 0.7027, 0.9352], ["Ta", 0.1266, 0.7141, 0.7404], ["O", 0.1283, 0.178, 0.9069], ["O", 0.8174, 0.1507, 0.9647], ["O", 0.1955, 0.1814, 0.6851], ["O", 0.647, 0.1112, 0.7501], ["O", 0.4183, 0.4156, 0.8033], ["O", 0.3395, 0.1686, 0.639], ["O", 0.3412, 0.6597, 0.9641], ["O", 0.1647, 0.6681, 0.9207], ["O", 0.1995, 0.359, 0.6423], ["Ta", 0.404, 0.239, 0.8147], ["O", 0.6394, 0.8053, 0.6388], ["O", 0.5546, 0.8734, 0.7728], ["O", 0.2951, 0.7497, 0.8591], ["O", 0.5152, 0.5284, 0.9658], ["O", 0.6479, 0.1719, 0.9178], ["O", 0.6612, 0.8458, 0.9628], ["Ta", 0.755, 0.0157, 0.7686], ["O", 0.9674, 0.478, 0.6418], ["O", 0.5157, 0.0224, 0.9627], ["O", 0.0151, 0.0035, 0.64], ["Nb", 0.341, 0.8251, 0.6726], ["O", 0.8243, 0.2198, 0.8612], ["O", 0.1978, 0.1506, 0.8152], ["Nb", 0.8456, 0.7925, 0.7192], ["O", 0.9849, 0.0611, 0.8582], ["O", 0.7294, 0.6129, 0.7024], ["Nb", 0.2178, 0.7656, 0.8204], ["Ta", 0.8787, 0.6228, 0.8605], ["O", 0.8638, 0.6706, 0.9635], ["O", 0.8866, 0.789, 0.8476], ["O", 0.16, 0.842, 0.9643], ["Nb", 0.4693, 0.997, 0.7681], ["O", 0.831, 0.1688, 0.6405], ["O", 0.7718, 0.8568, 0.6877], ["O", 0.1725, 0.8578, 0.6415], ["O", 0.487, 0.8634, 0.6939], ["Nb", 0.53, 0.6631, 0.9364], ["Ta", 0.1746, 0.5046, 0.9357], ["Ta", 0.6493, 0.1046, 0.8408], ["O", 0.0413, 0.5061, 0.7405], ["Nb", 0.5167, 0.474, 0.8778], ["O", 0.6714, 0.2275, 0.6896], ["Ta", 0.6902, 0.0343, 0.9337], ["O", 0.0486, 0.3787, 0.9067], ["O", 0.3361, 0.1787, 0.9639], ["O", 0.2324, 0.4024, 0.7113], ["O", 0.6443, 0.6423, 0.9109], ["O", 0.7965, 0.6621, 0.6413], ["O", 0.011, 0.6032, 0.8387], ["O", 0.8362, 0.0761, 0.9075]]}, "structure_after_r2scan": {"lattice_angstrom": [[9.228, 5.328, 0.0], [-9.228, 5.328, 0.0], [0.0, 0.0, 45.338]], "sites_fractional": [["Si", 0.9943, 0.4959, 0.6056], ["Si", 0.1642, 0.8335, 0.6049], ["Si", 0.9998, 0.9979, 0.6041], ["Si", 0.172, 0.336, 0.6059], ["Si", 0.3315, 0.6686, 0.6051], ["Si", 0.3328, 0.1643, 0.6028], ["Si", 0.4981, 0.4975, 0.6036], ["Si", 0.6604, 0.8269, 0.6039], ["Si", 0.4972, 0.9997, 0.6043], ["Si", 0.6652, 0.3304, 0.6032], ["Si", 0.8251, 0.6637, 0.6052], ["Si", 0.832, 0.1626, 0.6034], ["C", 0.1618, 0.6641, 0.592], ["C", 0.3309, 0.9975, 0.5898], ["C", 0.1662, 0.1673, 0.5909], ["C", 0.333, 0.5021, 0.5909], ["C", 0.4976, 0.8339, 0.5907], ["C", 0.4992, 0.3314, 0.5901], ["C", 0.6628, 0.6636, 0.5894], ["C", 0.8311, 0.996, 0.5913], ["C", 0.666, 0.1643, 0.5901], ["C", 0.831, 0.4992, 0.5912], ["C", 0.9961, 0.8296, 0.5911], ["C", 0.0012, 0.3321, 0.5918], ["Si", 0.1653, 0.6659, 0.5496], ["Si", 0.3327, 0.9991, 0.5487], ["Si", 0.1666, 0.167, 0.5491], ["Si", 0.3332, 0.5006, 0.5492], ["Si", 0.4994, 0.8333, 0.549], ["Si", 0.5001, 0.3331, 0.5486], ["Si", 0.6659, 0.6659, 0.5486], ["Si", 0.8329, 0.999, 0.5491], ["Si", 0.6663, 0.1658, 0.5487], ["Si", 0.8331, 0.5002, 0.5492], ["Si", 0.9991, 0.8322, 0.5493], ["Si", 0.0009, 0.3334, 0.5494], ["C", 0.1667, 0.5, 0.5351], ["C", 0.3333, 0.8333, 0.5351], ["C", 0.1667, 1.0, 0.5351], ["C", 0.3333, 0.3333, 0.5351], ["C", 0.5, 0.6667, 0.5351], ["C", 0.5, 0.1667, 0.5351], ["C", 0.6667, 0.5, 0.5351], ["C", 0.8333, 0.8333, 0.5351], ["C", 0.6667, 1.0, 0.5351], ["C", 0.8333, 0.3333, 0.5351], ["C", 0.0, 0.6667, 0.5351], ["C", 0.0, 0.1667, 0.5351], ["Si", 0.1667, 0.5, 0.4934], ["Si", 0.3333, 0.8333, 0.4934], ["Si", 0.1667, 1.0, 0.4934], ["Si", 0.3333, 0.3333, 0.4934], ["Si", 0.5, 0.6667, 0.4934], ["Si", 0.5, 0.1667, 0.4934], ["Si", 0.6667, 0.5, 0.4934], ["Si", 0.8333, 0.8333, 0.4934], ["Si", 0.6667, 1.0, 0.4934], ["Si", 0.8333, 0.3333, 0.4934], ["Si", 0.0, 0.6667, 0.4934], ["Si", 0.0, 0.1667, 0.4934], ["C", 0.1667, 0.6667, 0.4795], ["C", 0.3333, 0.0, 0.4795], ["C", 0.1667, 0.1667, 0.4795], ["C", 0.3333, 0.5, 0.4795], ["C", 0.5, 0.8333, 0.4795], ["C", 0.5, 0.3333, 0.4795], ["C", 0.6667, 0.6667, 0.4795], ["C", 0.8333, 0.0, 0.4795], ["C", 0.6667, 0.1667, 0.4795], ["C", 0.8333, 0.5, 0.4795], ["C", 0.0, 0.8333, 0.4795], ["C", 0.0, 0.3333, 0.4795], ["Si", 0.1667, 0.6667, 0.4378], ["Si", 0.3333, 0.0, 0.4378], ["Si", 0.1667, 0.1667, 0.4378], ["Si", 0.3333, 0.5, 0.4378], ["Si", 0.5, 0.8333, 0.4378], ["Si", 0.5, 0.3333, 0.4378], ["Si", 0.6667, 0.6667, 0.4378], ["Si", 0.8333, 0.0, 0.4378], ["Si", 0.6667, 0.1667, 0.4378], ["Si", 0.8333, 0.5, 0.4378], ["Si", 0.0, 0.8333, 0.4378], ["Si", 0.0, 0.3333, 0.4378], ["C", 1.0, 0.5, 0.4241], ["C", 0.1667, 0.8333, 0.4241], ["C", 0.0, 0.0, 0.4241], ["C", 0.1667, 0.3333, 0.4241], ["C", 0.3333, 0.6667, 0.4241], ["C", 0.3333, 0.1667, 0.4241], ["C", 0.5, 0.5, 0.4241], ["C", 0.6667, 0.8333, 0.4241], ["C", 0.5, 1.0, 0.4241], ["C", 0.6667, 0.3333, 0.4241], ["C", 0.8333, 0.6667, 0.4241], ["C", 0.8333, 0.1667, 0.4241], ["Si", 1.0, 0.5, 0.3823], ["Si", 0.1667, 0.8333, 0.3823], ["Si", 0.0, 0.0, 0.3823], ["Si", 0.1667, 0.3333, 0.3823], ["Si", 0.3333, 0.6667, 0.3823], ["Si", 0.3333, 0.1667, 0.3823], ["Si", 0.5, 0.5, 0.3823], ["Si", 0.6667, 0.8333, 0.3823], ["Si", 0.5, 1.0, 0.3823], ["Si", 0.6667, 0.3333, 0.3823], ["Si", 0.8333, 0.6667, 0.3823], ["Si", 0.8333, 0.1667, 0.3823], ["C", 0.1667, 0.6667, 0.3684], ["C", 0.3333, 0.0, 0.3684], ["C", 0.1667, 0.1667, 0.3684], ["C", 0.3333, 0.5, 0.3684], ["C", 0.5, 0.8333, 0.3684], ["C", 0.5, 0.3333, 0.3684], ["C", 0.6667, 0.6667, 0.3684], ["C", 0.8333, 0.0, 0.3684], ["C", 0.6667, 0.1667, 0.3684], ["C", 0.8333, 0.5, 0.3684], ["C", 0.0, 0.8333, 0.3684], ["C", 0.0, 0.3333, 0.3684], ["H", 0.1667, 0.6667, 0.3448], ["H", 0.3333, 0.0, 0.3448], ["H", 0.1667, 0.1667, 0.3448], ["H", 0.3333, 0.5, 0.3448], ["H", 0.5, 0.8333, 0.3448], ["H", 0.5, 0.3333, 0.3448], ["H", 0.6667, 0.6667, 0.3448], ["H", 0.8333, 0.0, 0.3448], ["H", 0.6667, 0.1667, 0.3448], ["H", 0.8333, 0.5, 0.3448], ["H", 0.0, 0.8333, 0.3448], ["H", 0.0, 0.3333, 0.3448], ["Si", 0.0018, 0.5006, 0.9997], ["Si", 0.1681, 0.8355, 0.0], ["Si", 0.0047, 0.0025, 0.0], ["Si", 0.1674, 0.3367, 0.0002], ["Si", 0.3359, 0.6663, 0.9998], ["Si", 0.3342, 0.1691, 0.0003], ["Si", 0.5017, 0.5013, 0.0019], ["Si", 0.6688, 0.835, 0.9999], ["Si", 0.5027, 0.0021, 0.999], ["Si", 0.6646, 0.3318, 0.0006], ["Si", 0.8386, 0.6667, 0.9996], ["Si", 0.8324, 0.1653, 0.0006], ["C", 0.1689, 0.668, 0.0133], ["C", 0.3356, 0.0018, 0.0132], ["C", 0.1687, 0.1702, 0.0137], ["C", 0.3345, 0.5008, 0.0146], ["C", 0.5017, 0.8347, 0.0131], ["C", 0.5, 0.3341, 0.0144], ["C", 0.6715, 0.6694, 0.0133], ["C", 0.8357, 0.9999, 0.0134], ["C", 0.6673, 0.1668, 0.0142], ["C", 0.834, 0.4986, 0.0133], ["C", 0.0016, 0.8347, 0.014], ["C", 0.9991, 0.3333, 0.0135], ["Si", 0.1671, 0.6669, 0.0552], ["Si", 0.3338, 0.0, 0.0552], ["Si", 0.1672, 0.1675, 0.0554], ["Si", 0.3332, 0.4998, 0.0558], ["Si", 0.5001, 0.8336, 0.0551], ["Si", 0.4995, 0.333, 0.0558], ["Si", 0.6681, 0.6676, 0.0554], ["Si", 0.8336, 0.9995, 0.0554], ["Si", 0.6666, 0.1665, 0.0555], ["Si", 0.8335, 0.4994, 0.0553], ["Si", 0.0, 0.8334, 0.0554], ["Si", 0.9994, 0.3333, 0.0554], ["C", 0.1667, 0.5, 0.0693], ["C", 0.3333, 0.8333, 0.0693], ["C", 0.1667, 1.0, 0.0693], ["C", 0.3333, 0.3333, 0.0693], ["C", 0.5, 0.6667, 0.0693], ["C", 0.5, 0.1667, 0.0693], ["C", 0.6667, 0.5, 0.0693], ["C", 0.8333, 0.8333, 0.0693], ["C", 0.6667, 1.0, 0.0693], ["C", 0.8333, 0.3333, 0.0693], ["C", 0.0, 0.6667, 0.0693], ["C", 0.0, 0.1667, 0.0693], ["Si", 0.1667, 0.5, 0.1111], ["Si", 0.3333, 0.8333, 0.1111], ["Si", 0.1667, 1.0, 0.1111], ["Si", 0.3333, 0.3333, 0.1111], ["Si", 0.5, 0.6667, 0.1111], ["Si", 0.5, 0.1667, 0.1111], ["Si", 0.6667, 0.5, 0.1111], ["Si", 0.8333, 0.8333, 0.1111], ["Si", 0.6667, 1.0, 0.1111], ["Si", 0.8333, 0.3333, 0.1111], ["Si", 0.0, 0.6667, 0.1111], ["Si", 0.0, 0.1667, 0.1111], ["C", 0.1667, 0.6667, 0.125], ["C", 0.3333, 0.0, 0.125], ["C", 0.1667, 0.1667, 0.125], ["C", 0.3333, 0.5, 0.125], ["C", 0.5, 0.8333, 0.125], ["C", 0.5, 0.3333, 0.125], ["C", 0.6667, 0.6667, 0.125], ["C", 0.8333, 0.0, 0.125], ["C", 0.6667, 0.1667, 0.125], ["C", 0.8333, 0.5, 0.125], ["C", 0.0, 0.8333, 0.125], ["C", 0.0, 0.3333, 0.125], ["Si", 0.1667, 0.6667, 0.1666], ["Si", 0.3333, 0.0, 0.1666], ["Si", 0.1667, 0.1667, 0.1666], ["Si", 0.3333, 0.5, 0.1666], ["Si", 0.5, 0.8333, 0.1666], ["Si", 0.5, 0.3333, 0.1666], ["Si", 0.6667, 0.6667, 0.1666], ["Si", 0.8333, 0.0, 0.1666], ["Si", 0.6667, 0.1667, 0.1666], ["Si", 0.8333, 0.5, 0.1666], ["Si", 0.0, 0.8333, 0.1666], ["Si", 0.0, 0.3333, 0.1666], ["C", 1.0, 0.5, 0.1804], ["C", 0.1667, 0.8333, 0.1804], ["C", 0.0, 0.0, 0.1804], ["C", 0.1667, 0.3333, 0.1804], ["C", 0.3333, 0.6667, 0.1804], ["C", 0.3333, 0.1667, 0.1804], ["C", 0.5, 0.5, 0.1804], ["C", 0.6667, 0.8333, 0.1804], ["C", 0.5, 1.0, 0.1804], ["C", 0.6667, 0.3333, 0.1804], ["C", 0.8333, 0.6667, 0.1804], ["C", 0.8333, 0.1667, 0.1804], ["Si", 1.0, 0.5, 0.2221], ["Si", 0.1667, 0.8333, 0.2221], ["Si", 0.0, 0.0, 0.2221], ["Si", 0.1667, 0.3333, 0.2221], ["Si", 0.3333, 0.6667, 0.2221], ["Si", 0.3333, 0.1667, 0.2221], ["Si", 0.5, 0.5, 0.2221], ["Si", 0.6667, 0.8333, 0.2221], ["Si", 0.5, 1.0, 0.2221], ["Si", 0.6667, 0.3333, 0.2221], ["Si", 0.8333, 0.6667, 0.2221], ["Si", 0.8333, 0.1667, 0.2221], ["C", 0.1667, 0.6667, 0.2361], ["C", 0.3333, 0.0, 0.2361], ["C", 0.1667, 0.1667, 0.2361], ["C", 0.3333, 0.5, 0.2361], ["C", 0.5, 0.8333, 0.2361], ["C", 0.5, 0.3333, 0.2361], ["C", 0.6667, 0.6667, 0.2361], ["C", 0.8333, 0.0, 0.2361], ["C", 0.6667, 0.1667, 0.2361], ["C", 0.8333, 0.5, 0.2361], ["C", 0.0, 0.8333, 0.2361], ["C", 0.0, 0.3333, 0.2361], ["H", 0.1667, 0.6667, 0.2597], ["H", 0.3333, 0.0, 0.2597], ["H", 0.1667, 0.1667, 0.2597], ["H", 0.3333, 0.5, 0.2597], ["H", 0.5, 0.8333, 0.2597], ["H", 0.5, 0.3333, 0.2597], ["H", 0.6667, 0.6667, 0.2597], ["H", 0.8333, 0.0, 0.2597], ["H", 0.6667, 0.1667, 0.2597], ["H", 0.8333, 0.5, 0.2597], ["H", 0.0, 0.8333, 0.2597], ["H", 0.0, 0.3333, 0.2597], ["O", 0.6839, 0.4709, 0.8552], ["O", 0.0252, 0.0148, 0.9642], ["Ta", 0.5076, 0.191, 0.935], ["O", 0.6346, 0.8802, 0.8419], ["Nb", 0.0159, 0.9511, 0.8266], ["O", 0.5511, 0.8289, 0.9128], ["O", 0.5171, 0.9839, 0.8715], ["O", 0.3938, 0.2955, 0.856], ["O", 0.4971, 0.4907, 0.6398], ["O", 0.6412, 0.317, 0.965], ["O", 0.1241, 0.3164, 0.8468], ["O", 0.4342, 0.1302, 0.7795], ["O", 0.1635, 0.6768, 0.7818], ["O", 0.1852, 0.6979, 0.6988], ["O", 0.9225, 0.1304, 0.7438], ["Ta", 0.3324, 0.3799, 0.6748], ["Ta", 0.6546, 0.6715, 0.6672], ["O", 0.1636, 0.3549, 0.9644], ["O", 0.5195, 0.3395, 0.9113], ["Ta", 0.1487, 0.9981, 0.6679], ["O", 0.7765, 0.8273, 0.7497], ["O", 0.0319, 0.8798, 0.6973], ["Ta", 0.8488, 0.3054, 0.666], ["O", 0.2867, 0.5706, 0.8132], ["O", 0.9028, 0.9612, 0.7978], ["O", 0.4716, 0.3182, 0.685], ["O", 0.0368, 0.8578, 0.9156], ["O", 0.3299, 0.6852, 0.641], ["O", 0.3195, 0.8709, 0.7432], ["Ta", 0.4913, 0.7909, 0.8703], ["O", 0.8986, 0.5809, 0.9017], ["O", 0.1472, 0.3353, 0.7748], ["Ta", 0.0684, 0.3215, 0.7344], ["Nb", 0.1578, 0.0436, 0.932], ["Nb", 0.241, 0.3881, 0.8115], ["O", 0.9776, 0.7159, 0.7424], ["O", 0.7405, 0.0887, 0.8027], ["O", 0.4887, 0.5997, 0.8641], ["O", 0.0166, 0.5127, 0.9631], ["O", 0.329, 0.0502, 0.9169], ["O", 0.408, 0.9011, 0.8099], ["O", 0.4705, 0.5752, 0.6872], ["O", 0.6645, 0.313, 0.6397], ["O", 0.3492, 0.5292, 0.9163], ["O", 0.9645, 0.3054, 0.6951], ["Ta", 0.5051, 0.1777, 0.6683], ["O", 0.3373, 0.0083, 0.6847], ["O", 0.5661, 0.1954, 0.8316], ["O", 0.1391, 0.8588, 0.8232], ["Ta", 0.9985, 0.2044, 0.8798], ["O", 0.4895, 0.009, 0.6407], ["Nb", 0.0129, 0.6902, 0.936], ["Ta", 0.1322, 0.6875, 0.7401], ["O", 0.1331, 0.164, 0.9071], ["O", 0.8179, 0.1459, 0.9646], ["O", 0.1953, 0.1724, 0.685], ["O", 0.6531, 0.0802, 0.7492], ["O", 0.4228, 0.3877, 0.8015], ["O", 0.3395, 0.1629, 0.6391], ["O", 0.3404, 0.6531, 0.9637], ["O", 0.1625, 0.6588, 0.9206], ["O", 0.2001, 0.3521, 0.6421], ["Ta", 0.4098, 0.2132, 0.8137], ["O", 0.6432, 0.8023, 0.6392], ["O", 0.5611, 0.8464, 0.7734], ["O", 0.3008, 0.7219, 0.8586], ["O", 0.5113, 0.5164, 0.966], ["O", 0.645, 0.1517, 0.9167], ["O", 0.6618, 0.8374, 0.9626], ["Ta", 0.7616, 0.9872, 0.7689], ["O", 0.9694, 0.4715, 0.642], ["O", 0.5153, 0.0138, 0.9626], ["O", 0.0153, 0.9979, 0.6399], ["Nb", 0.3402, 0.816, 0.6719], ["O", 0.8292, 0.1964, 0.861], ["O", 0.2043, 0.1241, 0.8155], ["Nb", 0.8489, 0.7696, 0.7188], ["O", 0.991, 0.04, 0.8588], ["O", 0.7333, 0.5955, 0.7001], ["Nb", 0.2209, 0.739, 0.8206], ["Ta", 0.8834, 0.5974, 0.8611], ["O", 0.8609, 0.6638, 0.9636], ["O", 0.8952, 0.7658, 0.8489], ["O", 0.159, 0.8374, 0.9639], ["Nb", 0.4766, 0.9712, 0.768], ["O", 0.8318, 0.1635, 0.6403], ["O", 0.7716, 0.8424, 0.6895], ["O", 0.173, 0.8512, 0.6412], ["O", 0.4917, 0.8565, 0.6916], ["Nb", 0.5283, 0.6496, 0.9367], ["Ta", 0.1733, 0.4964, 0.9358], ["Ta", 0.6549, 0.0806, 0.8406], ["O", 0.0421, 0.4796, 0.7408], ["Nb", 0.5231, 0.452, 0.8769], ["O", 0.6727, 0.2174, 0.6893], ["Ta", 0.6943, 0.0217, 0.9345], ["O", 0.0528, 0.3652, 0.9062], ["O", 0.3352, 0.1681, 0.9637], ["O", 0.2357, 0.3897, 0.7116], ["O", 0.6381, 0.6214, 0.911], ["O", 0.7971, 0.6573, 0.6409], ["O", 0.0175, 0.5802, 0.8392], ["O", 0.8415, 0.0617, 0.9084]]}, "definitions": "The barrier for holes is the channel's valence edge less the insulator's, and that for electrons is the insulator's conduction edge less the channel's. By our own rule, the glass's valence edge passes over one filled level for every 20 anions, which in oxides usually puts it 0.2 to 0.7 eV under the highest, and with nitrogen can put it further. Its conduction edge passes over up to as many empty levels that are spread over fewer than ten atoms.", "run_times": ["r²SCAN and HSE06 on the channel's crystal (8 atoms): 8 s on 16 vCPUs (Intel Xeon).", "melt, quench and vibrations of the glass with PET-MAD, 6 runs (98 atoms): 1,461 to 2,230 s each on 4 vCPUs (AMD EPYC).", "r²SCAN relaxation of the glass in the DFT code, 6 runs (98 atoms): 199 to 407 s each on 16 vCPUs (AMD EPYC).", "levels of the glass in the DFT code, once with HSE06 and twice with dielectric-dependent PBE0, 6 runs (98 atoms): 219 to 662 s each on 16 vCPUs (AMD EPYC, Intel Xeon).", "melt and quench of the insulator on the channel with PET-MAD, 10 runs (271 atoms): 981 to 1,884 s each on 16 vCPUs (AMD EPYC, Intel Xeon).", "r²SCAN relaxation of the stack in the DFT code, 10 runs (367 atoms): 191 to 363 s each on 16 vCPUs (AMD EPYC)."]}